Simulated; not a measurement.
{"formula": "K2ClF6", "space_group": "C2/m", "property": "Bader charges", "method": {"name": "r²SCAN, with Bader's analysis of the density", "program": "our DFT code", "known_error": "In our tests on over 100 crystals, our DFT code's and VASP's mean charges of an element differed by 0.01 e in the median, and by about 0.3 e at most, in perchlorates, where our DFT code's match a calculation with all the electrons."}, "notes": ["Sites are numbered by element in the order of the structure's list, and are given only where an element's atoms differ by 0.05 e or more.", "A Bader charge is not an oxidation state: in a salt it's usually smaller, and in an alloy it also counts how the atoms share the space.", "Our own script averages the atoms' charges, and gives any maximum of the density on a bond between two like atoms of a non-metal or metalloid to those atoms.", "The remaining notes are on the crystal's structure and ground state.", "r²SCAN can choose the wrong magnetic order, or give one to a crystal that really has none."], "caution": "The crystal's structure or ground state is in some doubt; see the notes after the results.", "structure": {"cell": {"a": 10.779, "b": 5.425, "c": 4.609, "beta": 89.8}, "sites": [["K", "4i", 0.3224, 0, 0.7284], ["Cl", "2a", 0, 0, 0], ["F", "4i", 0.1954, 0, 0.2316], ["F", "8j", 0.0655, 0.2356, 0.7761]], "relaxed_in": "r²SCAN", "starting_structure": "a calculated one from the Alexandria database"}, "values": {"mean_charges_e": {"K": 0.91, "Cl": 1.48, "F": -0.55}, "charges_of_unlike_sites_e": {"F1": -0.64, "F2": -0.51}, "mean_basin_volumes_Å3": {"K": 18.6, "Cl": 10.4, "F": 14.5}}, "ground_state": {"method": "r²SCAN", "program": "our DFT code", "energy_above_hull_meV_per_atom": 38, "magnetic_order": "antiferromagnetic"}, "notes_on_the_results": {"notes": ["The remaining notes are on the crystal's structure and ground state.", "Where a spin is spread over several atoms, as here, the gap in r²SCAN was typically about half of HSE06's in our tests."]}, "run_times": {"this_property": ["Our DFT code, r²SCAN single point with Bader charges (18 atoms, 144 k-points, spin-polarised): 33 s on 16 vCPUs (Intel Xeon)."]}}